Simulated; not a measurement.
{"formula": "CsRa2BiO5", "space_group": "Immm", "property": "relaxed structure and formation energy", "method": {"name": "r²SCAN", "program": "dft", "known_error": "On oxides and halides in our tests, it missed measured formation enthalpies by 0.07 eV per atom and volumes by 1% on average."}, "notes": ["A learned potential took the relaxation's first steps, and DFT finished it. No distortion of lower symmetry was looked for, except any that an order of spins or orbitals brings, so the crystal may be unstable against one.", "The values with spin–orbit coupling rest on a further run, with no atom moved. All the others leave it out. In our tests on four compounds of Pb, formation energies lay 0.12 eV per atom below measured enthalpies on average without the coupling, and 0.03 below with it.", "The hull is built from a list of measured and predicted phases of these elements, in the same method. Most of those were relaxed by a learned potential and then loosely by DFT, which in a few left the potential's cell as it was.", "Without spin–orbit coupling, which lowers free atoms of Tl, Pb, Bi and Po, the cohesive energy is too high.", "A label such as O1 counts that element's sites, in the structure's order.", "The formation energy is relative to bcc Cs, bcc Ra, rhombohedral Bi and O₂ molecules.", "Our list of phases has no other structure of this formula, so none was compared.", "Nearly all the compounds of Ra from which the hull is built are copies of like elements' compounds, so a missing competing phase is likelier than usual.", "Radium has no stable isotope, so this crystal is radioactive.", "The gap in r²SCAN is typically 20 to 30% too narrow, by our tests."], "structure": {"cell": {"a": 4.375, "b": 6.81, "c": 12.376}, "sites": [["Cs", "2a", 0, 0, 0], ["Ra", "4j", 0.5, 0, 0.2747], ["Bi", "2c", 0.5, 0.5, 0], ["O", "2d", 0.5, 0, 0.5], ["O", "8l", 0, 0.2097, 0.3735]], "relaxed_in": "r²SCAN", "before_relaxation": {"source": "a guess, made by putting other elements into a known structure and scaling its cell", "space_group": "Immm", "cell": {"a": 4.359, "b": 6.58, "c": 12.378}, "sites": [["Cs", "2a", 0, 0, 0], ["Ra", "4j", 0.5, 0, 0.2778], ["Bi", "2c", 0.5, 0.5, 0], ["O", "2d", 0.5, 0, 0.5], ["O", "8l", 0, 0.2203, 0.3712]]}}, "values": {"formation_energy_eV_per_atom": -1.973, "energy_above_hull_meV_per_atom": 0, "cohesive_energy_eV_per_atom": 4.21, "band_gap_eV": 1.72, "gap_is_direct": false, "least_direct_gap_eV": 1.82, "density_g_per_cm3": 7.87, "volume_Å3_per_atom": 20.49, "magnetic_order": "none", "formation_energy_with_spin_orbit_eV_per_atom": -1.924, "band_gap_with_spin_orbit_eV": 1.73, "least_direct_gap_with_spin_orbit_eV": 1.82, "dimensions_of_bonding": 3, "is_polar": false, "nearest_neighbours_Å": {"Bi–O": 2.12, "Ra–O": 2.7, "Cs–O": 3.34}, "neighbours": {"Cs": "10 O (8 at 3.34 and 2 at 3.40 Å)", "Ra": "7 O (2 at 2.70, 1 at 2.79 and 4 at 2.88 Å)", "Bi": "6 O (4 at 2.12 and 2 at 2.19 Å) [BiO₆ octahedron, angles 85 to 95°]", "O1": "2 Bi at 2.19 Å (180° apart), 2 Ra at 2.79 Å and 2 Cs at 3.40 Å", "O2": "1 Bi at 2.12 Å, 3 Ra (1 at 2.70 and 2 at 2.88 Å) and 2 Cs at 3.34 Å"}, "shortest_distances_of_other_pairs_Å": {"Ra–Bi": 3.54}, "lowest_mixture_of_other_formulas": [{"formula": "Ra2BiO4", "space_group": "I4/mmm", "share_of_atoms": 0.518, "formation_energy_eV_per_atom": -2.136, "structure_is_by_analogy": true}, {"formula": "Cs3BiO3", "space_group": "P2_13", "share_of_atoms": 0.259, "formation_energy_eV_per_atom": -1.483, "structure_is_from": "the Materials Project"}, {"formula": "RaO2", "space_group": "I4/mmm", "share_of_atoms": 0.222, "formation_energy_eV_per_atom": -1.966, "structure_is_by_analogy": true}], "energy_above_that_mixture_meV_per_atom": -44}, "notes_on_the_results": {"notes": ["Through its 7 O, Ra shares faces with 2 Bi, edges with 6 Ra, and corners with 1 Ra and 2 Bi. Through its 6 O, Bi shares faces with 4 Ra, and corners with 4 Ra and 2 Bi (Bi–O–Bi 180°). That count leaves out Cs.", "No moments survive from a start with parallel spins.", "The band gap is indirect, from a point near k = (0, 0.53, 0) to Γ. The least direct gap lies at Γ. Here k is in the reciprocal axes of the conventional cell."]}, "run_times": {"relaxation_and_ground_state": ["The learned potential PET-MAD, first guess at the structure, which DFT may not use (9 atoms): 11 s on 4 vCPUs (Intel Xeon).", "r²SCAN single point, 3 runs (9 atoms): from 6 s (45 k-points) to 27 s (48 k-points, spin-polarised) on 4 vCPUs (Intel Xeon), summing to 53 s.", "r²SCAN relaxation (9 atoms, 48 k-points, 8 steps): 51 s on 4 vCPUs (Intel Xeon).", "r²SCAN single point with band energies, 2 runs (9 atoms, 48 k-points): 10 s (bands at 27 k-points) and 18 s (bands at 78 k-points) on 4 vCPUs (Intel Xeon).", "r²SCAN+SOC single point with band energies (9 atoms, 45 k-points, bands at 10 k-points): 58 s on 4 vCPUs (Intel Xeon).", "Together these used 13 vCPU-minutes."]}}